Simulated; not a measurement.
{"formula": "SrCuAu4In2", "space_group": "R-3m", "property": "plasma frequency and Fermi velocity", "method": {"name": "r²SCAN", "program": "The DFT code and BoltzTraP2 26.3.1", "known_error": "In our tests on 28 metals, its plasma frequencies missed the measured ones by 13% in the median and were mostly too high, most of all in the magnets Fe and FeSn, at 1.7 and 2.6 times the measured."}, "notes": ["BoltzTraP2 interpolated the bands from 319 irreducible k-points. The sums over the Fermi surface are at 300 K, without spin–orbit coupling. The plasma frequency is Drude's, unscreened. All electrons are taken to have one mean free path λ, which isn't calculated. Correlations that make electrons heavier are left out."], "values": {"plasma_frequency_eV": 5.74, "rms_fermi_velocity_1e5_m_per_s": 8.82, "resistivity_times_mean_free_path_1e-16_ohm_m2": 13.8, "lowest_plasma_frequency_eV": 3.01, "highest_plasma_frequency_eV": 6.7, "resistivity_times_mean_free_path_along_best_axis_1e-16_ohm_m2": 10.5, "resistivity_times_mean_free_path_along_worst_axis_1e-16_ohm_m2": 36.6}, "structure": {"cell": {"a": 4.575, "c": 28.304}, "sites": [["Sr", "3a", 0, 0, 0], ["Cu", "3b", 0, 0, 0.5], ["Au", "6c", 0, 0, 0.14], ["Au", "6c", 0, 0, 0.4029], ["In", "6c", 0, 0, 0.2401]], "relaxed_in": "r²SCAN", "starting_structure": "a calculated one from the Alexandria database"}, "ground_state": {"method": "r²SCAN", "program": "dft", "energy_above_hull_meV_per_atom": 81, "magnetic_order": "none"}, "notes_on_the_results": {"notes": ["The plasma frequency is 6.70 eV in the ab plane and 3.01 along c, with a root mean square of 5.74. On their own k-mesh, these sums have 0.35 states per eV and atom at the Fermi level.", "The resistivity times λ is 10.5 × 10⁻¹⁶ Ω m² in the ab plane and 36.6 along c, with a harmonic mean of 13.8."]}, "run_times": {"this_property": ["r²SCAN single point with band energies (8 atoms, 338 k-points, bands at 50 k-points): 14 s on 4 vCPUs (AMD EPYC).", "r²SCAN single point with band energies, 4 runs (8 atoms, 338 k-points): from 11 s (bands at 144 k-points) to 16 s (bands at 320 k-points) on 16 vCPUs (AMD EPYC), summing to 54 s.", "BoltzTraP2, band interpolation and Boltzmann transport, 3 runs (8 atoms, 6 bands): from 11 s (50 irreducible k-points) to 16 s (319 irreducible k-points) on 4 vCPUs (AMD EPYC), summing to 39 s.", "Together these used 18 vCPU-minutes."]}}